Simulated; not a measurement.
{"material": "Pnma Ru₂Si(100) on P6/mmm VB₂(10-11)", "family": "joints between two conductors", "design": {"substrate": "VB2", "film": "Ru2Si", "fit": 1}, "method": "One abrupt interface between two stoichiometric slabs in vacuum, at 0 K, with the film strained to the substrate. Indices are on the axes of each space group's standard setting. Each crystal was relaxed beforehand in r²SCAN+rVV10 in VASP. The learned potential PET-MAD ranked its faces and endings, and with D3 chose the arrangement, and but for magnetic metals and some other magnets set the film's thinning and inner displacements and each slab's far face, which DFT holds as they are. r²SCAN+rVV10 in our DFT code (PAW, 480 eV, dipole correction) relaxed up to 6 Å on each side of the interface, and the same atoms of each slab alone, for up to three pairs of endings. The values are those of the pair with the highest work of separation less the cost of its two cuts, which is the potential's less what the bare slabs gain in DFT.", "check_against_measurements": {"summary": "The works were compared with published values for 30 pairs. The 6 pairs of solid elements, whose values rest on estimated surface energies, were 0.27 J/m² off (root mean square), but the 24 of a metal on a carbide, nitride or boride, mostly measured as liquid drops and then raised by 28% (the median by which the solid metals' calculated surface energies exceed their liquids' measured surface tensions), were 1.3 J/m² too high on average, and their differences hardly beat predicting none (1.15 against 1.26 J/m²). The work functions of 41 faces, nearly all of elements, were 0.31 eV off, and 0.11 eV too low on average. Works between other compounds, and the distance, are unchecked. About a fifth of the library was added after this comparison: most of its magnets, ordered alloys and semimetals, every crystal of over 24 atoms, and those with Pr, Nd or a noble gas.", "properties": {"work of separation": {"bar": "missed, with an error in a change of 1.18 J/m², against a bar of 0.45 and 1.44 for predicting no change", "least_change_taken_as_resolved": "1.45 J/m²"}, "contact potential": {"bar": "missed, with an error in a change of 0.41 eV, against a bar of 0.30 and 0.82 for predicting no change", "least_change_taken_as_resolved": "0.45 eV"}}}, "warnings": ["Nothing tests how far the two crystals would react in time, or whether this interface could be grown. Other faces, endings or oxygen contents can give very different values."], "caution": "Some of these results are doubtful; see the notes after them.", "substrate": {"formula": "VB2", "space_group": "P6/mmm", "lattice_lengths_A": [2.986, 2.986, 3.008], "face": "(10-11)", "cells_in_the_ending": 1, "outer_planes_before_relaxing": "B, V at 0.3 Å, B at 0.7 Å, B at 2.0 Å", "on_the_relaxed_bare_face": "each element's outermost atom lies at a depth of 0.0 Å for B and 0.4 Å for V", "bare_work_function_eV": 4.73}, "film": {"formula": "Ru2Si", "space_group": "Pnma", "lattice_lengths_A": [5.26, 4.004, 7.383], "face": "(100)", "cells_in_the_ending": 1, "outer_planes_before_relaxing": "Ru₂, RuSi at 1.0 Å, RuSi at 1.7 Å, Ru₂ at 2.7 Å", "on_the_relaxed_bare_face": "each element's outermost atom lies at a depth of 0.0 Å for Ru and 0.7 Å for Si", "note": "The lattice lengths are the unstrained crystal's, and the bare levels the strained film's.", "bare_work_function_eV": 4.49}, "fit": "2 cells of Ru₂Si(100) on 5 of VB₂(10-11), with [010] along [10-1-2], in 59.2 Å² and 150 atoms; the film is strained by +1.1% and −0.9% in the plane and +0.1% along its normal", "values": {"work_of_separation_J_per_m2": 4.18, "shortest_distance_across_A": 2.11, "contact_potential_eV": -0.23}, "standard_errors": {}, "definitions": {"work_of_separation_J_per_m2": "The energy to part the interface into two relaxed slabs, with the film still strained.", "shortest_distance_across_A": "The shortest distance between an atom of the substrate and one of the film.", "contact_potential_eV": "The film's work function less the substrate's, on the bare faces that join."}, "search": ["the learned potential PET-MAD, with D3's dispersion, relaxed 48 placings of 3 pairs of endings, and has a work of separation of 4.58 J/m² for this one", "VB₂ ends, before relaxing and in one cell of its face, in B, V at 0.3 Å, B at 0.7 Å, B at 2.0 Å", "Ru₂Si ends, before relaxing and in one cell of its face, in Ru₂, RuSi at 1.0 Å, RuSi at 1.7 Å, Ru₂ at 2.7 Å"], "other_endings": ["in the same DFT with Ru₂Si ending in RuSi, Ru₂ at 1.1 Å, RuSi at 2.0 Å, RuSi at 2.7 Å, which ranks 0.52 J/m² behind: contact potential +0.12 eV and work of separation 3.57 J/m², with a bare work function of 4.84 eV for Ru₂Si and Ru–B nearest across (its joined cell's furthest atom, of Si, moved 0.65 Å)", "in the same DFT with Ru₂Si ending in Ru, RuSi at 0.9 Å, RuSi at 1.6 Å, Ru₂ at 2.6 Å (the cut goes through a plane of Ru₂, and leaves it partly filled, with Ru), which ranks 0.62 J/m² behind: contact potential −0.21 eV and work of separation 3.51 J/m², with a bare work function of 4.52 eV for Ru₂Si and Ru–B nearest across (its joined cell's furthest atom, of Ru, moved 0.61 Å)"], "bonding": "shortest distance across 2.11 Å (Ru–B, the film's atom first); contacts within 1.17 times their covalent radii and 0.7 Å of both atoms' shortest: Ru–B 16.9 per nm² at 2.11–2.61 Å, Si–B 1.7 per nm² at 2.14 Å, Ru–V 11.8 per nm² at 2.42–2.90 Å", "structure": {"cell_A": [[0.0, 7.933, 0.0], [-7.464, -3.967, 0.0], [0.0, 0.0, 38.4]], "symbols": "B V B B V B B V B B V B B V B B V B B V B B V B B V B B V B B V B B V B B V B B V B B V B B V B B V B B V B B V B B V B B V B B V B B V B B V B B V B B V B B V B B V B B V B B V B Ru Si Si Ru Ru Ru Ru Si Si Ru Ru Ru Ru Si Si Ru Ru Ru Ru Si Si Ru Ru Ru Ru Si Si Ru Ru Ru Ru Si Si Ru Ru Ru Ru Si Si Ru Ru Ru Ru Si Si Ru Ru Ru Ru Si Si Ru Ru Ru Ru Si Si Ru Ru Ru", "substrate_atoms": 90, "positions_from_the_learned_potential_A": [[-5.97, 1.21, 7.2], [-5.97, 3.56, 7.62], [-4.48, 1.85, 7.63], [-4.48, 2.91, 9.12], [-5.97, 1.21, 9.5], [-5.97, 3.47, 9.79], [-4.48, 0.62, 11.1], [-4.48, 2.88, 11.42], [-5.97, 1.17, 11.75], [-5.97, 2.3, 13.05], [-4.48, 0.6, 13.37], [-4.48, 2.85, 13.7], [-5.96, 0.01, 15.01], [-5.97, 2.28, 15.34], [-4.48, 0.58, 15.68], [-4.49, 1.63, 17.22], [-5.99, -0.02, 17.24], [-6.01, 2.28, 17.8], [-2.98, 1.21, 7.2], [-2.99, 3.56, 7.62], [-1.49, 1.85, 7.63], [-1.49, 2.91, 9.12], [-2.98, 1.21, 9.5], [-2.99, 3.47, 9.79], [-1.49, 0.62, 11.1], [-1.49, 2.88, 11.42], [-2.99, 1.17, 11.75], [-2.99, 2.3, 13.05], [-1.49, 0.59, 13.35], [-1.5, 2.85, 13.7], [-2.99, 0.02, 14.97], [-3.0, 2.27, 15.33], [-1.47, 0.58, 15.61], [-1.45, 1.69, 16.93], [-2.93, -0.06, 17.1], [-2.93, 2.2, 17.6], [-4.48, 5.18, 7.2], [-4.48, -0.4, 7.62], [-2.99, 5.82, 7.63], [-2.99, -1.06, 9.12], [-4.48, 5.17, 9.5], [-4.48, -0.5, 9.79], [-2.99, 4.59, 11.1], [-2.99, -1.09, 11.42], [-4.48, 5.14, 11.75], [-4.48, -1.67, 13.05], [-2.99, 4.56, 13.36], [-2.99, -1.11, 13.68], [-4.49, 3.98, 15.0], [-4.48, -1.68, 15.3], [-3.0, 4.53, 15.65], [-3.0, 5.65, 16.97], [-4.53, 4.01, 17.2], [-4.45, -1.68, 17.64], [-7.46, -2.75, 7.2], [-0.0, 3.56, 7.62], [-5.97, -2.12, 7.63], [-5.97, -1.06, 9.12], [-7.46, -2.76, 9.5], [-7.46, -0.5, 9.79], [-5.97, 4.59, 11.1], [-5.97, -1.09, 11.42], [-7.46, -2.79, 11.75], [-0.0, 2.3, 13.05], [-5.97, 4.56, 13.36], [-5.97, -1.11, 13.69], [-7.45, -3.96, 14.99], [-7.46, -1.68, 15.32], [-5.98, 4.55, 15.65], [-5.96, -2.27, 16.99], [-0.01, 7.88, 17.21], [-7.39, -1.73, 17.75], [-1.49, 5.18, 7.2], [-1.49, -0.4, 7.62], [-7.46, 1.85, 7.63], [-7.46, 2.91, 9.12], [-1.49, 5.17, 9.5], [-1.49, -0.5, 9.79], [-0.0, 4.59, 11.1], [-0.0, 6.84, 11.42], [-1.49, 5.14, 11.75], [-1.49, 6.26, 13.05], [-7.46, 0.59, 13.36], [-7.46, 2.85, 13.69], [-1.5, 3.97, 15.0], [-1.48, 6.24, 15.28], [-0.0, 4.52, 15.64], [-0.01, 5.66, 16.92], [-1.52, 3.93, 17.21], [-1.53, 6.2, 17.56], [-2.8, 1.45, 31.2], [-5.17, 1.45, 30.88], [-1.65, 3.44, 30.45], [-6.55, -0.53, 30.26], [-4.02, -0.53, 29.66], [-0.6, 5.42, 29.47], [-5.56, 1.45, 28.54], [-2.98, 1.45, 28.66], [-6.84, -0.53, 27.89], [-1.89, 3.44, 27.85], [-4.48, -0.53, 27.03], [-0.24, 5.42, 26.84], [-2.84, 1.45, 26.08], [-5.34, 1.45, 25.91], [-1.61, 3.44, 25.39], [-6.56, -0.53, 25.22], [-3.94, -0.55, 24.42], [-0.74, 5.42, 24.23], [-5.5, 1.44, 23.4], [-2.99, 1.44, 23.58], [-6.81, -0.58, 22.75], [-1.85, 3.5, 22.64], [-4.58, -0.71, 21.76], [-0.09, 5.42, 21.6], [-3.07, 1.41, 21.27], [-5.46, 1.51, 20.44], [-1.5, 3.54, 20.28], [-6.67, -0.92, 19.85], [-4.03, -0.13, 19.25], [-0.21, 5.49, 19.01], [-2.8, 5.42, 31.2], [-5.17, -2.51, 30.88], [-1.65, -0.53, 30.45], [-6.55, 3.44, 30.26], [-4.02, 3.44, 29.66], [-0.6, 1.45, 29.47], [-5.56, -2.51, 28.54], [-2.98, 5.42, 28.66], [-6.84, 3.44, 27.89], [-1.89, -0.53, 27.85], [-4.48, 3.44, 27.03], [-0.24, 1.45, 26.84], [-2.84, 5.42, 26.08], [-5.34, -2.51, 25.91], [-1.61, -0.53, 25.39], [-6.56, 3.43, 25.22], [-3.94, 3.42, 24.42], [-0.74, 1.46, 24.25], [-5.65, -2.52, 23.53], [-3.24, 5.41, 23.13], [-6.8, 3.46, 22.76], [-1.84, -0.61, 22.63], [-4.54, 3.58, 21.78], [-0.38, 1.42, 21.61], [-2.71, 5.47, 20.75], [-4.76, -2.47, 19.67], [-1.46, -0.57, 20.19], [-6.52, 3.89, 19.77], [-3.74, 3.12, 19.32], [-1.46, 1.48, 19.07]], "relaxed_positions_A": [[-5.97, 1.21, 7.2], [-5.97, 3.56, 7.62], [-4.48, 1.85, 7.63], [-4.48, 2.91, 9.12], [-5.97, 1.21, 9.5], [-5.97, 3.47, 9.79], [-4.48, 0.62, 11.1], [-4.48, 2.88, 11.42], [-5.97, 1.17, 11.75], [-5.97, 2.3, 13.05], [-4.48, 0.61, 13.38], [-4.48, 2.85, 13.72], [-5.97, 0.01, 15.03], [-5.98, 2.28, 15.34], [-4.48, 0.58, 15.71], [-4.51, 1.65, 17.19], [-6.0, -0.03, 17.27], [-6.01, 2.3, 17.82], [-2.98, 1.21, 7.2], [-2.99, 3.56, 7.62], [-1.49, 1.85, 7.63], [-1.49, 2.91, 9.12], [-2.98, 1.21, 9.5], [-2.99, 3.47, 9.79], [-1.49, 0.62, 11.1], [-1.49, 2.88, 11.42], [-2.99, 1.17, 11.75], [-2.99, 2.3, 13.05], [-1.49, 0.6, 13.35], [-1.49, 2.86, 13.71], [-2.99, 0.03, 14.99], [-3.0, 2.28, 15.36], [-1.47, 0.59, 15.64], [-1.45, 1.7, 16.97], [-2.92, -0.06, 17.13], [-2.95, 2.21, 17.67], [-4.48, 5.18, 7.2], [-4.48, -0.4, 7.62], [-2.99, 5.82, 7.63], [-2.99, -1.06, 9.12], [-4.48, 5.17, 9.5], [-4.48, -0.5, 9.79], [-2.99, 4.59, 11.1], [-2.99, -1.09, 11.42], [-4.48, 5.14, 11.75], [-4.48, -1.67, 13.05], [-2.99, 4.57, 13.37], [-2.99, -1.1, 13.7], [-4.49, 3.98, 15.02], [-4.47, -1.68, 15.32], [-2.99, 4.53, 15.69], [-2.98, 5.65, 17.0], [-4.51, 3.99, 17.24], [-4.44, -1.66, 17.67], [-7.46, -2.75, 7.2], [-0.0, 3.56, 7.62], [-5.97, -2.12, 7.63], [-5.97, -1.06, 9.12], [-7.46, -2.76, 9.5], [-7.46, -0.5, 9.79], [-5.97, 4.59, 11.1], [-5.97, -1.09, 11.42], [-7.46, -2.79, 11.75], [0.0, 2.3, 13.05], [-5.97, 4.57, 13.37], [-5.97, -1.11, 13.71], [-7.45, -3.95, 15.01], [-7.46, -1.67, 15.34], [-5.98, 4.55, 15.69], [-5.95, -2.26, 17.02], [-0.01, 7.9, 17.24], [-7.38, -1.71, 17.78], [-1.49, 5.18, 7.2], [-1.49, -0.4, 7.62], [-7.46, 1.85, 7.63], [-7.46, 2.91, 9.12], [-1.49, 5.17, 9.5], [-1.49, -0.5, 9.79], [-0.0, 4.59, 11.1], [0.0, 6.84, 11.42], [-1.49, 5.14, 11.75], [-1.49, 6.26, 13.05], [-7.46, 0.59, 13.37], [-7.46, 2.85, 13.71], [-1.5, 3.98, 15.02], [-1.48, 6.25, 15.31], [-0.0, 4.53, 15.68], [0.0, 5.67, 16.97], [-1.51, 3.93, 17.24], [-1.52, 6.21, 17.62], [-2.86, 1.47, 31.29], [-5.22, 1.47, 30.97], [-1.7, 3.45, 30.55], [-6.61, -0.51, 30.35], [-4.07, -0.51, 29.75], [-0.65, 5.44, 29.56], [-5.61, 1.47, 28.64], [-3.03, 1.47, 28.75], [-6.89, -0.51, 27.98], [-1.94, 3.45, 27.94], [-4.53, -0.51, 27.12], [-0.29, 5.44, 26.93], [-2.89, 1.47, 26.18], [-5.39, 1.47, 26.0], [-1.66, 3.45, 25.49], [-6.62, -0.52, 25.31], [-3.99, -0.53, 24.51], [-0.8, 5.43, 24.34], [-5.6, 1.45, 23.53], [-3.07, 1.46, 23.61], [-6.86, -0.58, 22.83], [-1.89, 3.49, 22.71], [-4.61, -0.59, 21.82], [-0.13, 5.42, 21.69], [-3.01, 1.4, 21.26], [-5.47, 1.52, 20.51], [-1.46, 3.59, 20.34], [-6.62, -0.88, 19.97], [-4.03, -0.07, 19.28], [-0.19, 5.5, 19.09], [-2.86, 5.44, 31.29], [-5.22, -2.5, 30.97], [-1.7, -0.51, 30.55], [-6.61, 3.45, 30.35], [-4.07, 3.45, 29.75], [-0.65, 1.47, 29.56], [-5.61, -2.5, 28.64], [-3.03, 5.44, 28.75], [-6.89, 3.45, 27.98], [-1.94, -0.51, 27.94], [-4.53, 3.46, 27.12], [-0.29, 1.47, 26.93], [-2.89, 5.44, 26.18], [-5.39, -2.5, 26.0], [-1.66, -0.51, 25.49], [-6.62, 3.45, 25.31], [-3.99, 3.43, 24.51], [-0.79, 1.47, 24.34], [-5.67, -2.52, 23.57], [-3.24, 5.43, 23.25], [-6.87, 3.48, 22.86], [-1.89, -0.57, 22.71], [-4.59, 3.45, 21.85], [-0.4, 1.43, 21.67], [-2.77, 5.49, 20.86], [-4.72, -2.43, 19.65], [-1.45, -0.58, 20.24], [-6.48, 3.95, 19.79], [-3.68, 3.2, 19.42], [-1.42, 1.52, 19.12]], "largest_force_eV_per_A": 0.054}, "notes_on_the_results": {"warnings": ["The joined cell has rearranged, moving an atom of Si in Ru₂Si by 1.3 Å, and another search could end elsewhere."]}, "run_times": ["structure search with the learned potential PET-MAD and D3 (150 atoms): 330 s on 16 vCPUs (AMD EPYC).", "r²SCAN+rVV10 relaxation of a slab in our DFT code, 7 runs (60 to 150 atoms): 44 to 322 s each on 16 vCPUs (AMD EPYC, Intel Xeon).", "r²SCAN+rVV10 single point of a slab in our DFT code, 7 runs (60 to 150 atoms): 70 to 388 s each on 16 vCPUs (AMD EPYC)."]}